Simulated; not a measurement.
{"formula": "TiIrPdGa", "space_group": "I-4m2", "property": "relaxed structure and formation energy", "method": {"name": "r²SCAN", "program": "dft", "known_error": "On alloys and other crystals with few anions or none in our tests, it missed measured formation enthalpies by 0.05 eV per atom and volumes by 1.5% on average. Its competing phases and elements may have used any of our builds. Put on one zero, their energies agreed within 0.13 meV per atom in nine of ten, but about one magnetic run in fifty ended in another state."}, "notes": ["A learned potential took the relaxation's first steps, and DFT finished it. No distortion of lower symmetry was looked for, except any that an order of spins or orbitals brings, so the crystal may be unstable against one.", "The values with spin–orbit coupling rest on a further run, with no atom moved. All the others leave it out.", "The hull is built from a list of measured and predicted phases of these elements, in the same method. Most of those were relaxed by a learned potential and then loosely by DFT, which in a few left the potential's cell as it was.", "In our tests the cohesive energies of 22 transition metals missed by 0.4 eV per atom on average, and a compound carries its elements' errors in proportion.", "The states at the Fermi level are averaged over about 0.1 eV.", "Our list of phases has no other structure of this formula, so none was compared."], "structure": {"cell": {"a": 3.993, "c": 7.269}, "sites": [["Ti", "2a", 0, 0, 0], ["Ir", "2c", 0, 0.5, 0.25], ["Pd", "2d", 0, 0.5, 0.75], ["Ga", "2b", 0, 0, 0.5]], "relaxed_in": "r²SCAN", "before_relaxation": {"source": "a calculated one from the Alexandria database", "space_group": "I-4m2", "cell": {"a": 4.028, "c": 7.318}, "sites": [["Ti", "2a", 0, 0, 0], ["Ir", "2c", 0, 0.5, 0.25], ["Pd", "2d", 0, 0.5, 0.75], ["Ga", "2b", 0, 0, 0.5]]}}, "values": {"formation_energy_eV_per_atom": -0.786, "energy_above_hull_meV_per_atom": 21, "cohesive_energy_eV_per_atom": 5.47, "band_gap_eV": 0.0, "states_at_fermi_level_per_eV_per_atom": 0.15, "unenhanced_sommerfeld_coefficient_mJ_per_K2_per_mol_of_atoms": 0.34, "density_g_per_cm3": 11.93, "volume_Å3_per_atom": 14.49, "magnetic_order": "none", "formation_energy_with_spin_orbit_eV_per_atom": -0.777, "band_gap_with_spin_orbit_eV": 0.0, "states_at_fermi_level_with_spin_orbit_per_eV_per_atom": 0.15, "dimensions_of_bonding": 3, "is_polar": false, "nearest_neighbours_Å": {"Ir–Ga": 2.7, "Ti–Ir": 2.7, "Ti–Pd": 2.7}, "neighbours": {"Ti": "4 Ir at 2.70 Å, 4 Pd at 2.70 Å and 4 Ga at 2.82 Å [cuboctahedron]", "Ir": "4 Ti at 2.70 Å, 4 Ga at 2.70 Å and 4 Pd at 2.82 Å [cuboctahedron]", "Pd": "4 Ti at 2.70 Å, 4 Ga at 2.70 Å and 4 Ir at 2.82 Å [cuboctahedron]", "Ga": "4 Ir at 2.70 Å, 4 Pd at 2.70 Å and 4 Ti at 2.82 Å [cuboctahedron]"}, "shortest_distances_of_other_pairs_Å": {"Ti–Ti": 3.99, "Ir–Ir": 3.99, "Pd–Pd": 3.99, "Ga–Ga": 3.99}, "lowest_mixture_of_other_formulas": [{"formula": "PdGa", "space_group": "P2_13", "share_of_atoms": 0.5, "formation_energy_eV_per_atom": -0.656, "structure_is_from": "the Materials Project"}, {"formula": "TiIr", "space_group": "Cmmm", "share_of_atoms": 0.5, "formation_energy_eV_per_atom": -0.957, "structure_is_from": "OQMD"}], "energy_above_that_mixture_meV_per_atom": 21}, "notes_on_the_results": {"notes": ["The formation energy is relative to ω-Ti (lower in r²SCAN than its usual form), fcc Ir, fcc Pd (ferromagnetic in r²SCAN, unlike the real metal; the moments lower that metal by about 10 meV per Pd atom) and α-Ga.", "No lower state came from starting with parallel or opposed spins.", "It has no gap, as the valence and conduction bands overlap, by at least 0.26 eV.", "With spin–orbit coupling it has no gap, as the valence and conduction bands overlap by at least 0.29 eV. Without it there is none, as they overlap by at least 0.26 eV. The two overlaps come from different k-points, so a change in them needn't all be the coupling's."]}, "run_times": {"relaxation_and_ground_state": ["The learned potential PET-MAD, first guess at the structure, which DFT may not use (4 atoms): 9 s on 4 vCPUs (AMD EPYC).", "r²SCAN single point, 8 runs: from 8 s (4 atoms, 600 k-points, light settings) to 24 s (8 atoms, 300 k-points, spin-polarised, light settings) on 4 vCPUs (AMD EPYC), summing to 1.8 min.", "r²SCAN relaxation (4 atoms, 9×9×9 k-mesh, 5 steps): 14 s on 4 vCPUs (AMD EPYC).", "r²SCAN relaxation (4 atoms, 3,888 k-points, 4 steps): 14 s on 16 vCPUs (AMD EPYC).", "r²SCAN single point with band energies, 2 runs (4 atoms, 800 k-points): 11 s (bands at 35 k-points) and 17 s (bands at 301 k-points) on 4 vCPUs (AMD EPYC).", "r²SCAN single point with band energies (4 atoms, 800 k-points, bands at 1,196 k-points): 9 s on 16 vCPUs (AMD EPYC).", "r²SCAN single point with density of states (4 atoms, 15×15×15 k-mesh): 28 s on 4 vCPUs (AMD EPYC).", "r²SCAN+SOC single point with density of states (4 atoms, 15×15×15 k-mesh): 20 s on 16 vCPUs (AMD EPYC).", "r²SCAN+SOC single point with band energies (4 atoms, 15×15×15 k-mesh, bands at 11 k-points): 21 s on 16 vCPUs (AMD EPYC).", "Together these used 29 vCPU-minutes."]}}